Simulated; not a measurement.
{"title": "Selective deposition: MoCl₅ [molybdenum pentachloride] on a layer of the inhibitor SiMe₃(NMe₂) [(dimethylamino)trimethylsilane] on bare W(110)", "layer": {"each_molecule_binds_by": "SiMe₃(NMe₂) → SiC₅H₁₄N* + ½ H₂", "molecules_in_the_full_cell": 3, "molecules_per_nm2": 2.0, "note": "The layer is taken as given here, whether or not it would form and last at a process's temperature."}, "notation": "A star marks what is bound to the surface, and an inhibitor's group is written as its formula in square brackets.", "series": [{"series": "Selective deposition: MoCl₅ [molybdenum pentachloride] on a layer of SiMe₃(NMe₂) [(dimethylamino)trimethylsilane] on each surface", "what_changes": "the surface"}, {"series": "Selective deposition: each precursor on a layer of SiMe₃(NMe₂) [(dimethylamino)trimethylsilane] on bare W(110)", "what_changes": "the precursor"}, {"series": "Selective deposition: MoCl₅ [molybdenum pentachloride] on a layer of each inhibitor on bare W(110)", "what_changes": "the inhibitor"}], "method": {"slab": "The slab was cut from the bulk crystal, with 4 atomic layers. The lowest 2 are held at the bulk's places. Its pattern was then repeated in a wider cell. Learned potentials proposed the layer's packing. For this record DFT relaxed all but the 42 held atoms of the slab's 147 (W₈₄Si₃C₁₅H₄₂N₃), in a periodic cell of 12.94 by 12.94 Å at 118° (1.48 nm²) that is 27.5 Å high. Those atoms and that height are the full layer's.", "dft": "Plane-wave PAW DFT, with a cutoff of 510 eV (around which the plane waves fade out), a 2×2 mesh of k-points shifted from Γ by 0.5 and 0.5 of a step, Gaussian smearing of 0.2 eV and a dipole correction. Each gas is one molecule in a box, at the same cutoff. Structures were converged on r²SCAN+rVV10's own forces, to 0.05 eV/Å, or at worst 0.1, unless a doubt says otherwise, by our optimiser, in which a learned potential only chooses the next point. Each energy is then a single point with a search for lower electronic states, magnetic ones included. The values in optB88-vdW and rev-vdW-DF2 are such single points on r²SCAN+rVV10's structures, and not those methods' own minima or saddles.", "search": "The structures were proposed by the potential PET-MAD (PET-MAD-S 1.6, learned from r²SCAN without spin), with D3(BJ) added. For binding, the whole precursor was dropped on the layer from up to 32 starts, and the lowest were briefly annealed with the layer. A reaction's own start counts as bound too, unless the potential's way in to it has a hump that would hinder it. A lower start behind such a hump is noted, or listed as a reaction if it binds by over 1.8 eV. Each search's energies count from the lowest, in DFT, of a few forms of the layer alone, among them any lower one that it had itself made. These reactions were searched, unless a note says otherwise: the sort that is fastest on the clean face and up to two others, at the roomiest places that the layer leaves, and the likeliest of a few sorts of attack on the inhibitor. For each, the precursor was lowered into the layer from up to 32 starts, held with its bonds half made, and annealed. The lowest structures were climbed to saddles, or scanned along those bonds. Where the top was low, the precursor was also drawn back out by stages, to look for a higher point on its way in. DFT then converged the best path's top and its products, but didn't follow the path between them. A saddle has a negative curvature in DFT along the reacting bonds, and may have soft unstable motions besides. Where none was reached, the top is a structure that springs held, without the springs' energy, which can lie above or below the true saddle. Where the way in has a top too, the values are for the one whose free energy at 500 K is estimated to be higher, and each rate takes whichever is higher by its own method and temperature. A second learned potential also annealed some of the best structures, and its structure is used where DFT found that clearly lower. A lower pose or path, or another reaction altogether, may exist.", "states": "All of these are r²SCAN+rVV10's, unless a key names another method. An atom's number is its place in the cell, and a bonded neighbour is any atom within about 1.3 times the sum of the covalent radii, which at a saddle can be a mere contact. Energies count from the surface before the step, with any arriving gas far away. Atoms' moments are Hirshfeld's. The dipole is the whole cell's, and is positive where its positive end is on top. The room above a site is the mean distance to the inhibitors' nearest heavy atom from points 1.5, 3 and 4.5 Å above it, each counted up to 6 Å. Positions are those of the precursor and the atoms that hold it, with the vacuum along +z.", "rates": "Rates are by transition-state theory, from each named method's energies on r²SCAN+rVV10's structures, with a value for each temperature. The spread is the range of the methods' logarithms. rev-vdW-DF2 and optB88-vdW are close kin, so their agreement shows little. Gases are ideal, with their translation, rigid rotation, symmetry number and spin. Vibrations from the clean face are r²SCAN+rVV10's harmonic ones for the same sort of state without the inhibitor, so they leave out any entropy that crowding takes. Estimated vibrations come from a rule of ours, which turns a gas's rigid motions into soft vibrations and is fitted to calculated ones, so their prefactors are only typical ones. On 919 calculated states, most of them outside that fit, it misses the free energy's thermal part by 12% on average (about 13-fold in a rate at 280 °C), and by far more with bulky ligands, so it's shifted to match a like calculated state where there is one. Every site is taken to cover 0.2 nm², to match the calculated one, to ignore its neighbours and to trap each molecule that strikes it while it's empty. Desorption follows from that by detailed balance. “At once” marks a constant over kT/h, about 10¹³ s⁻¹, where this theory fails and no spread is given. A reaction's rate is how fast an unreacted site is converted for good, if that were its only reaction. A product can fall back until its by-product leaves, or until a further step uses it up, which is assumed to take a second. Only the time that a site spends unreacted is counted, so a rate can exceed that step's. The rate includes the wait for a molecule, so it can't exceed the collisions, and methods that all reach that limit may still differ on the barrier. Tunnelling, other conformers and a weakly bound molecule's free gliding are left out, so the spread isn't the whole error. These are single steps on an ideal face, and not rates of growth."}, "known_errors": ["This method's transition states missed our check against measurements: r²SCAN+rVV10 put 18 of 19, mostly of small molecules on silicon and metals, lower against the gas than experiments do, and was off by 0.38 eV on average (76% of their mean size, or 3.7 decades in a rate at 250 °C), and rev-vdW-DF2 by 0.30 eV (59%). A second check judged r²SCAN+rVV10's mean errors by pass marks that we fixed beforehand. Its measurements are mostly of small molecules, and its desorptions mostly of weakly bound ones, near 200 K. The 55 free-energy barriers to desorption from metals were 22% off, mostly too high, which passes, but is no better than guessing one value for all (rev-vdW-DF2 was 30% off, mostly too low, and misses). Without Au and Ag r²SCAN+rVV10's error is 32%, which would miss. The 31 on bare oxides and graphite were 18% off, which passes (rev-vdW-DF2 was 29% off, and misses). The 20 prefactors of desorption were 1.5 decades off, mostly too high, which only just passes, but is no better than guessing one value for all. The 16 free-energy barriers to a first reaction on metals were 26% off, mostly too low, which misses (rev-vdW-DF2 was 26% off, mostly too low, and misses). The 14 free-energy barriers to a layer's decomposition on metals were 51% off, mostly too high, which misses, and is no better than guessing one value for all (rev-vdW-DF2 was 50% off, and misses). The worst was four times too high, in a perfect layer that left its fragments no free site, and 3 more layers gave no value. The 10 chances that a precursor reacts at a collision were 4.2 decades off, too high in 8, which misses, and is no better than guessing one value for all (rev-vdW-DF2 was 4.0 decades off, too high in 8, and misses). About half of those references are our estimates from the dose that saturates a face, whereas the calculation is for its best site. The 12 chances that H₂ or CH₄ reacts at a collision with a metal were 1.6 decades off, too high in 12, which passes (rev-vdW-DF2 was 1.0 decades off, too high in 10, and passes). The 43 full layers' densities were 27% off, which misses. On metals the outcome was right for 42 of 43 molecules that react on heating, and 18 of 27 that leave whole, which misses. Another 5 of its slowest cases hadn't ended. No rate was checked for a precursor of Mo, Ru or Hf, on a native oxide, or for any precursor on a layer.", "The layer is one packing in a small periodic cell, on an ideal slab, and a missing molecule repeats in every cell. A real layer has a range of gaps, and boundaries and dirt, and can spread aside to make room. A co-reactant can also change it, as by hydrolysing a silane's remaining ligands. So these numbers don't say whether a real film grows. No barrier in a layer has been checked against a measurement.", "Forty cases on layers were searched again, from another seed and with twice the effort. In r²SCAN+rVV10, 76 bound states moved by 0.06 eV on average (5% of the binding), and three were lower by 0.2 to 0.9 eV. 126 reactions' tops moved by 0.15 eV (13% of their mean distance from the gas's level): 12 were lower by 0.2 to 1.3 eV, and 14 higher by 0.2 to 1.0. So the fastest rate at 250 °C moved over a hundredfold on 17 of 75 faces. Both searches share their potentials and their rules for sites, and can miss the same path.", "Outside the rates, energies are electronic ones, extrapolated to no smearing, with no zero-point, thermal or entropy terms and no spin–orbit coupling. They hold for this slab and coverage, and the slab's size wasn't varied for this case.", "These are calculated steps on ideal slabs, and no forecast of whether or where a film grows, even where the methods agree. A rule that we built on such steps called 22 of 50 published cases of selective deposition rightly (44%), where always saying “no selectivity” gets 25."], "on_the_full_layer": {"the_layer_alone": {"room_above_the_roomiest_site_Å": 2.4, "work_function_eV": 2.84, "dipole_e_Å": 1.8}, "binding": {"doubts": ["Some of these results are doubtful; see the notes after them."], "value": {"quantity": "adsorption energy of the whole precursor, which is negative where it binds", "eV": {"r²SCAN+rVV10": -5.83, "optB88-vdW": -5.38, "rev-vdW-DF2": -5.29}, "agreement": "The slab's 3 methods with dispersion agree on the sign, and span 0.54 eV, or 9% of r²SCAN+rVV10's value."}, "held_by": "bonding of its Mo to the face's W and bonding of its Cl to the face's W", "shortest_distances_Å": {"its Cl to the face's W": 2.46, "its Mo to the face's W": 2.65}, "height_of_its_Mo_above_the_undisturbed_layer's_highest_heavy_atom_Å": -2.6, "bader_charge_of_the_bound_molecule_e": -2.02, "notes": ["In rev-vdW-DF2 the atoms' moments differ much from r²SCAN+rVV10's in the bound precursor."], "notes_on_the_results": {"doubts": ["The search moved inhibitors by up to 2.6 Å across the face, and the energies include that. No barrier to those moves was calculated, so the layer may block more than this shows."]}}, "reactions": [{"sort": "scission of its Mo–Cl bond", "equation": "MoCl₅ → MoCl₄* + Cl*"}], "not_searched": ["No further reaction was searched, since in the learned potential the precursor reacts freely with the face itself."], "note_on_the_rates": "The bound precursor hardly leaves at these temperatures, so its metal is taken up however slowly it then reacts.", "rates": {"celsius": [250, 400, 550], "gas_pressure_Pa": 10, "log10_collisions_with_a_site_per_second": [4.1, 4.1, 4.0], "the_whole_molecule": {"vibrations": "estimated", "entropy_of_adsorption_J_per_mol_K_at_400_C_and_1_bar": -207, "desorption": {"log10_prefactor_per_second_at_400_C": 18.7, "arrhenius_activation_energy_eV_at_400_C": {"r²SCAN+rVV10": 5.75, "rev-vdW-DF2": 5.21, "optB88-vdW": 5.3}, "log10_rate_constant_per_second": {"r²SCAN+rVV10": [-36.8, -24.4, -16.6], "rev-vdW-DF2": [-31.6, -20.4, -13.3], "optB88-vdW": [-32.4, -21.0, -13.8], "spread": [5.2, 4.0, 3.3]}}, "log10_share_of_sites_taken_if_it_did_not_react": {"r²SCAN+rVV10": [0.0, 0.0, 0.0], "rev-vdW-DF2": [0.0, 0.0, 0.0], "optB88-vdW": [0.0, 0.0, 0.0], "spread": [0.0, 0.0, 0.0]}}, "reactions": [{"equation": "MoCl₅ → MoCl₄* + Cl*"}]}}, "on_the_layer_with_one_molecule_missing": {"the_layer_alone": {"room_above_the_roomiest_site_Å": 4.3, "work_function_eV": 3.26, "dipole_e_Å": 1.46}, "binding": {"value": {"quantity": "adsorption energy of the whole precursor, which is negative where it binds", "eV": {"r²SCAN+rVV10": -7.4, "optB88-vdW": -6.77, "rev-vdW-DF2": -6.79}, "agreement": "The slab's 3 methods with dispersion agree on the sign, and span 0.63 eV, or 9% of r²SCAN+rVV10's value."}, "held_by": "bonding of its Mo to the face's W and bonding of its Cl to the face's W", "shortest_distances_Å": {"its Cl to the face's W": 2.44, "its Mo to the face's W": 2.66}, "height_of_its_Mo_above_the_undisturbed_layer's_highest_heavy_atom_Å": -2.6, "bader_charge_of_the_bound_molecule_e": -1.93}, "reactions": [{"sort": "scission of its Mo–Cl bond", "equation": "MoCl₅ → MoCl₄* + Cl*", "outcome": "Its products didn't keep their bonds as DFT relaxed them."}], "not_searched": ["No further reaction was searched, since in the learned potential the precursor reacts freely with the face itself."], "note_on_the_rates": "The bound precursor hardly leaves at these temperatures, so its metal is taken up however slowly it then reacts.", "rates": {"celsius": [250, 400, 550], "gas_pressure_Pa": 10, "log10_collisions_with_a_site_per_second": [4.1, 4.1, 4.0], "the_whole_molecule": {"vibrations": "estimated", "entropy_of_adsorption_J_per_mol_K_at_400_C_and_1_bar": -207, "desorption": {"log10_prefactor_per_second_at_400_C": 18.7, "arrhenius_activation_energy_eV_at_400_C": {"r²SCAN+rVV10": 7.32, "rev-vdW-DF2": 6.71, "optB88-vdW": 6.69}, "log10_rate_constant_per_second": {"r²SCAN+rVV10": [-51.9, -36.1, -26.2], "rev-vdW-DF2": [-46.0, -31.6, -22.4], "optB88-vdW": [-45.8, -31.4, -22.3], "spread": [6.1, 4.7, 3.9]}}, "log10_share_of_sites_taken_if_it_did_not_react": {"r²SCAN+rVV10": [0.0, 0.0, 0.0], "rev-vdW-DF2": [0.0, 0.0, 0.0], "optB88-vdW": [0.0, 0.0, 0.0], "spread": [0.0, 0.0, 0.0]}}}, "notes_on_the_results": {"doubts": ["No reaction with lasting products was found, which doesn't show that there is none."]}}, "run_times": ["annealing of the layer with the learned potential PET-MAD and D3(BJ), 2 runs (126 to 147 atoms): 424 to 437 s each on 16 vCPUs (AMD EPYC).", "search for the precursor's poses on the layer with the learned potential PET-MAD and D3(BJ), 2 runs (132 to 153 atoms): 478 to 481 s each on 16 vCPUs (AMD EPYC).", "search for the precursor's reaction in the layer with the learned potential PET-MAD and D3(BJ), 2 runs (132 to 153 atoms): 1,238 to 2,094 s each on 16 vCPUs (AMD EPYC).", "r²SCAN+rVV10 relaxation of a molecule in the DFT code, with the learned potential PET-MAD choosing the steps (6 atoms): 102 s on 8 vCPUs (AMD EPYC).", "r²SCAN+rVV10 single point of a molecule in the DFT code, with a search for lower electronic states (6 atoms): 49 s on 8 vCPUs (AMD EPYC).", "r²SCAN+rVV10 relaxation, with the learned potential PET-MAD choosing the steps, 6 runs (132 to 153 atoms): 313 to 898 s each on 32 vCPUs (AMD EPYC, Intel Xeon).", "anneals by molecular dynamics, and relaxations with a learned potential, and not DFT, 4 runs (132 to 153 atoms): 141 to 177 s each on one shared H100.", "r²SCAN+rVV10 single point, with a search for lower electronic states, 6 runs (132 to 153 atoms): 264 to 1,041 s each on 32 vCPUs (AMD EPYC, Intel Xeon).", "r²SCAN+rVV10 relaxation, with the learned potential PET-MAD choosing the steps, 3 runs (126 to 147 atoms): 56 to 334 s each on 16 vCPUs (AMD EPYC).", "r²SCAN+rVV10 single point, with a search for lower electronic states, 2 runs (126 to 147 atoms): 612 to 1,089 s each on 16 vCPUs (AMD EPYC, Intel Xeon).", "r²SCAN+rVV10 held relaxation, with the learned potential PET-MAD choosing the steps, 2 runs (153 atoms): 430 to 457 s each on 32 vCPUs (AMD EPYC).", "rev-vdW-DF2 single point, with a search for lower electronic states, 4 runs (126 to 153 atoms): 471 to 515 s each on 16 vCPUs (AMD EPYC, Intel Xeon).", "optB88-vdW single point, with a search for lower electronic states, 4 runs (126 to 153 atoms): 462 to 568 s each on 16 vCPUs (AMD EPYC, Intel Xeon).", "rev-vdW-DF2 single point of a molecule in the DFT code, with a search for lower electronic states (6 atoms): 35 s on 8 vCPUs (AMD EPYC).", "optB88-vdW single point of a molecule in the DFT code, with a search for lower electronic states (6 atoms): 52 s on 8 vCPUs (AMD EPYC).", "rev-vdW-DF2 single point, with a search for lower electronic states, 4 runs (132 to 153 atoms): 245 to 900 s each on 32 vCPUs (AMD EPYC, Intel Xeon).", "optB88-vdW single point, with a search for lower electronic states, 4 runs (132 to 153 atoms): 293 to 744 s each on 32 vCPUs (AMD EPYC, Intel Xeon).", "r²SCAN+rVV10 search for a saddle in the DFT code, with the learned potential PET-MAD choosing the steps (132 atoms): 1,750 s on 32 vCPUs (AMD EPYC)."]}